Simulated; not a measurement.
{"material": "amorphous SiO₂/largely crystalline HfO₂ with an oxide layer of 75% Nb and 25% B", "family": "dipole layers between amorphous silica and largely crystalline hafnia", "design": {"dopant": "Nb", "codopant": "B", "share": 25}, "added_cations_1e14_per_cm2": {"B": 1.81, "Nb": 5.44}, "method": "Learned potentials made this structure. NEP89 quenched the two films, and PET-MAD relaxed them, and then, with every mass set to 25 u, melted the middle of the stack at 5000 K, held it at 3200 K for 4.5 ps, cooled it to 1400 K in 9 ps and then to 100 K, and relaxed it. r²SCAN at 500 eV (PAW, Γ point, dipole correction) then relaxed it for up to 12 steps, towards 0.12 eV/Å. Atoms tagged 0 stayed where the potentials put them, and those tagged 2 moved as one body. The undoped stacks' and crystalline oxides' values were calculated beforehand in the DFT code, with the same PAW files. A threshold shift is the vacuum step of a blank, which is the same stack with a layer of HfO₂, less this stack's.", "check_against_measurements": "This method missed its check: for six elements, differences between mean shifts were 0.32 V off, where 0.25 was allowed and predicting no change gives 0.44. That supports a large change's direction, and not its size. The other quantities are unchecked. No measured shift was compared for B. No measured shift was compared for Nb.", "limits": "There is no silicon channel, gate metal or fixed charge, and the layer was put at the interface by hand. The potentials have no explicit long-range electrostatics. PET-MAD's energies favour large dipoles more than r²SCAN's do, so it probably exaggerates differences between layers. The slab's free faces can set its gap. The melt's height is fixed by an assumed volume for each oxide, which the added thickness mostly repeats.", "note": "This is one small glass. Its step scatters from glass to glass by 0.6 to 1.2 V, depending on the layer, so only the mean of many is a prediction. A state's shares are as the DFT code divides it among the atoms, and another division would give other shares.", "zero_of_the_shifts": "The blank only adds HfO₂ to HfO₂, which should shift nothing, yet its vacuum step lies 0.26 ± 0.05 V from that of the stack with no layer, for an unknown cause. So the zero of these shifts is unsure by about that much, and those from the blank were mostly more negative than the measured ones. This layer's mean shift is negative from the blank and positive from the stack with no layer, so the calculation doesn't show which way it moves a threshold.", "threshold_shift_of_all_cells_V": {"mean": -0.247, "standard_error": 0.063, "cells": 122, "mean_from_the_stack_with_no_layer": 0.011}, "r2SCAN": {"vacuum_step_hafnia_less_silica_eV": -1.2, "slab_gap_eV": 2.902, "highest_filled_state_shares": {"O": 0.95, "Si": 0.0, "Hf": 0.05, "Nb": 0.0, "B": 0.0}, "lowest_empty_state_shares": {"O": 0.29, "Si": 0.0, "Hf": 0.01, "Nb": 0.69, "B": 0.0}, "threshold_shift_V": -0.169, "largest_force_left_eV_per_angstrom": 1.376, "dopants": {"B": {"effective_coordination_number": 2.95, "oxygen_bond_angstrom": 1.376, "share_of_its_oxygens_on_Si": 0.33, "share_of_its_oxygens_on_Hf": 0.67}, "Nb": {"effective_coordination_number": 4.76, "oxygen_bond_angstrom": 1.929, "share_of_its_oxygens_on_Si": 0.28, "share_of_its_oxygens_on_Hf": 0.48}}, "Si_O_Si_bridges": 42, "oxygens_on_one_Si": 12, "O_O_bonds": 0}, "structure_from_the_learned_potentials": {"cell_angstrom": [10.5, 10.5, 29.0], "elements": "O O Si O O O O Si Si O O Si O O O Si O O Si Si Si O O Si O O O Si O O Si Si O O O O O Si Si O O O Si Si O O Si O O Si O O O O O O O O O Si O Si Si O O O O Si Si O O Si Hf O O O Hf Hf O O O Hf O Hf O Hf Hf O O Hf Hf O O O O Hf O O O O Hf Hf O Hf Hf O O O O O O O O O Hf Hf Hf Hf O O O O O Hf O O Hf O O O O Hf O O O Hf Hf O O O Hf O O O O Nb O O Nb B B O O O O O Nb O O O Nb O Nb O O O O O O Nb", "tags": "10001011101011000110110111110011001110110101000100010101111001010000100011221212111121222222212221121212211211221112122212211111111212221122122111111111111111111111111111", "positions_angstrom": [[0.777, 2.832, 9.623], [0.514, 7.755, 7.814], [7.578, 5.099, 5.852], [5.448, 2.96, 7.206], [2.55, 10.479, 10.745], [6.96, 9.418, 5.635], [9.31, 9.536, 12.17], [9.122, 5.018, 10.288], [3.358, 0.092, 9.33], [1.35, 4.02, 5.268], [5.806, 7.144, 12.167], [0.034, 3.964, 6.252], [9.465, 1.374, 10.93], [0.5, 1.951, 16.46], [3.249, 5.728, 5.498], [6.077, 6.374, 8.106], [7.47, 6.648, 5.278], [9.618, 6.192, 9.275], [9.762, 2.156, 9.547], [3.808, 7.034, 6.262], [5.286, 3.141, 10.815], [5.886, 4.453, 11.532], [5.039, 7.69, 5.433], [1.222, 4.202, 10.516], [1.28, 9.268, 12.918], [8.808, 3.542, 9.511], [6.18, 1.956, 10.13], [6.406, 5.962, 11.21], [6.71, 7.757, 7.539], [0.316, 5.029, 7.444], [6.247, 0.41, 9.555], [5.092, 8.188, 13.237], [4.504, 6.445, 7.636], [2.979, 3.756, 7.339], [10.348, 4.636, 11.275], [4.862, 10.063, 9.699], [8.005, 5.712, 11.231], [4.164, 3.02, 8.163], [10.243, 9.35, 13.489], [7.662, 6.318, 15.984], [4.05, 3.232, 5.015], [1.617, 5.52, 9.537], [5.555, 2.891, 5.6], [4.992, 0.661, 17.057], [9.461, 0.794, 8.446], [3.743, 1.508, 8.572], [9.966, 0.881, 6.916], [7.385, 10.212, 10.482], [0.534, 10.145, 6.604], [2.902, 4.169, 5.748], [2.411, 9.718, 8.343], [6.039, 6.333, 9.689], [6.595, 4.036, 5.088], [6.795, 3.195, 14.383], [0.008, 2.388, 6.64], [10.003, 0.133, 14.513], [7.755, 1.03, 12.799], [4.531, 2.388, 12.051], [3.985, 9.241, 12.603], [0.559, 6.25, 8.454], [9.084, 4.483, 5.686], [8.471, 0.254, 11.548], [1.488, 8.949, 7.258], [4.414, 3.758, 9.581], [8.576, 0.774, 6.106], [6.12, 1.372, 5.425], [6.996, 5.216, 7.387], [7.029, 0.372, 6.361], [2.583, 10.062, 12.328], [2.605, 8.134, 6.372], [6.599, 0.377, 7.985], [6.583, 7.89, 5.914], [1.868, 2.168, 18.392], [5.628, 9.039, 20.163], [6.568, 5.547, 23.977], [1.649, 0.299, 22.171], [4.514, 3.697, 19.941], [2.76, 9.046, 22.453], [0.922, 4.009, 17.667], [9.426, 3.797, 21.972], [3.552, 0.701, 17.931], [1.928, 5.488, 18.716], [9.585, 3.284, 14.47], [9.316, 3.815, 19.799], [4.126, 2.049, 23.941], [1.768, 9.038, 18.641], [0.174, 0.295, 23.558], [4.179, 0.299, 21.977], [9.374, 2.048, 23.932], [2.763, 2.048, 22.462], [8.01, 5.546, 22.449], [9.373, 5.551, 23.928], [6.57, 9.042, 23.977], [3.22, 3.763, 18.4], [1.317, 2.047, 23.985], [5.425, 0.293, 23.562], [4.176, 3.796, 21.978], [0.882, 7.235, 18.509], [5.233, 10.136, 15.817], [6.895, 3.794, 22.17], [4.746, 7.202, 19.884], [5.423, 7.294, 23.555], [2.418, 1.032, 13.036], [5.424, 3.795, 23.563], [8.012, 2.046, 22.454], [5.563, 4.91, 16.853], [0.32, 5.312, 19.94], [1.646, 3.797, 22.171], [2.57, 6.25, 16.362], [8.67, 7.366, 18.103], [9.424, 7.295, 21.966], [6.896, 0.295, 22.167], [2.932, 1.906, 20.24], [3.12, 5.555, 20.366], [7.047, 5.62, 17.937], [0.171, 3.796, 23.56], [7.196, 9.057, 18.586], [2.76, 5.548, 22.455], [1.316, 5.549, 23.979], [9.428, 0.3, 21.97], [8.305, 5.648, 20.302], [4.174, 7.294, 21.971], [6.569, 2.043, 23.981], [4.562, 0.342, 19.914], [8.41, 2.017, 20.369], [0.262, 9.091, 20.074], [9.76, 0.443, 19.895], [6.081, 7.422, 18.326], [5.906, 0.075, 18.27], [3.061, 9.158, 20.163], [5.542, 2.064, 20.031], [0.171, 7.296, 23.552], [8.293, 9.012, 20.285], [1.643, 7.297, 22.16], [4.126, 9.044, 23.927], [8.01, 9.045, 22.447], [5.203, 3.591, 15.491], [0.298, 2.292, 19.64], [6.894, 7.296, 22.16], [1.318, 9.043, 23.977], [9.764, 7.217, 19.865], [9.375, 9.047, 23.922], [4.124, 5.549, 23.932], [1.763, 6.461, 13.221], [0.849, 0.292, 18.257], [9.9, 0.306, 16.56], [2.233, 3.769, 11.697], [5.67, 5.325, 19.65], [0.303, 3.945, 15.814], [6.312, 9.324, 15.438], [2.984, 7.383, 17.034], [2.706, 8.658, 16.815], [9.66, 8.035, 14.286], [7.347, 9.007, 16.284], [10.292, 9.006, 16.634], [4.262, 7.298, 14.305], [8.201, 2.043, 14.326], [8.225, 1.245, 15.965], [10.262, 5.778, 15.949], [8.763, 0.086, 18.175], [2.908, 5.984, 14.39], [6.274, 8.894, 14.113], [3.09, 2.778, 13.199], [4.113, 4.559, 13.869], [5.475, 2.145, 16.785], [3.43, 7.038, 18.336], [8.422, 4.162, 18.065], [3.678, 2.346, 14.916], [1.725, 4.081, 14.711], [9.135, 7.351, 16.01]]}, "structure_after_r2SCAN": {"cell_angstrom": [10.5, 10.5, 29.0], "elements": "O O Si O O O O Si Si O O Si O O O Si O O Si Si Si O O Si O O O Si O O Si Si O O O O O Si Si O O O Si Si O O Si O O Si O O O O O O O O O Si O Si Si O O O O Si Si O O Si Hf O O O Hf Hf O O O Hf O Hf O Hf Hf O O Hf Hf O O O O Hf O O O O Hf Hf O Hf Hf O O O O O O O O O Hf Hf Hf Hf O O O O O Hf O O Hf O O O O Hf O O O Hf Hf O O O Hf O O O O Nb O O Nb B B O O O O O Nb O O O Nb O Nb O O O O O O Nb", "tags": "10001011101011000110110111110011001110110101000100010101111001010000100011221212111121222222212221121212211211221112122212211111111212221122122111111111111111111111111111", "positions_angstrom": [[0.764, 2.791, 9.579], [0.514, 7.755, 7.814], [7.578, 5.099, 5.852], [5.448, 2.96, 7.206], [2.658, 10.611, 10.746], [6.96, 9.418, 5.635], [9.448, 9.601, 11.82], [9.148, 5.003, 10.241], [3.376, 0.093, 9.293], [1.35, 4.02, 5.268], [5.717, 6.947, 11.984], [0.034, 3.964, 6.252], [9.294, 1.512, 10.9], [0.778, 2.013, 15.988], [3.249, 5.728, 5.498], [6.077, 6.374, 8.106], [7.47, 6.648, 5.278], [9.63, 6.215, 9.276], [9.732, 2.175, 9.498], [3.808, 7.034, 6.262], [5.219, 3.038, 10.842], [5.984, 4.293, 11.478], [5.039, 7.69, 5.433], [1.237, 4.146, 10.475], [1.444, 9.158, 12.634], [8.821, 3.579, 9.393], [6.094, 1.855, 10.152], [6.444, 5.796, 11.141], [6.71, 7.757, 7.539], [0.316, 5.029, 7.444], [6.209, 0.34, 9.533], [5.189, 8.064, 13.029], [4.504, 6.445, 7.636], [2.979, 3.756, 7.339], [10.364, 4.591, 11.228], [4.847, 9.958, 9.596], [8.041, 5.652, 11.219], [4.164, 3.02, 8.163], [10.404, 9.338, 13.094], [7.954, 6.188, 15.708], [4.05, 3.232, 5.015], [1.621, 5.481, 9.516], [5.555, 2.891, 5.6], [5.308, 0.305, 16.453], [9.461, 0.794, 8.446], [3.743, 1.508, 8.572], [9.966, 0.881, 6.916], [7.348, 10.151, 10.447], [0.534, 10.145, 6.604], [2.902, 4.169, 5.748], [2.411, 9.718, 8.343], [6.067, 6.203, 9.65], [6.595, 4.036, 5.088], [6.77, 3.506, 14.257], [0.008, 2.388, 6.64], [10.246, 0.158, 14.055], [7.699, 0.94, 12.775], [4.485, 2.353, 12.123], [4.155, 9.214, 12.486], [0.559, 6.25, 8.454], [9.084, 4.483, 5.686], [8.433, 0.272, 11.464], [1.488, 8.949, 7.258], [4.37, 3.709, 9.614], [8.576, 0.774, 6.106], [6.12, 1.372, 5.425], [6.996, 5.216, 7.387], [7.029, 0.372, 6.361], [2.758, 10.05, 12.266], [2.605, 8.134, 6.372], [6.599, 0.377, 7.985], [6.583, 7.89, 5.914], [2.41, 2.169, 17.599], [6.308, 9.103, 19.617], [7.24, 5.572, 23.334], [2.321, 0.324, 21.528], [5.214, 3.841, 19.172], [3.432, 9.07, 21.81], [1.43, 4.036, 17.176], [10.097, 3.822, 21.33], [3.931, 0.418, 17.385], [2.533, 5.54, 18.078], [9.606, 3.36, 14.209], [10.14, 3.815, 19.134], [4.797, 2.074, 23.299], [2.452, 9.166, 18.025], [0.845, 0.32, 22.916], [4.851, 0.324, 21.334], [10.046, 2.073, 23.29], [3.434, 2.073, 21.819], [8.682, 5.571, 21.807], [10.044, 5.576, 23.286], [7.241, 9.066, 23.335], [3.791, 3.759, 17.681], [1.988, 2.072, 23.343], [6.096, 0.318, 22.92], [4.848, 3.82, 21.335], [1.553, 7.335, 17.974], [5.456, 9.619, 15.384], [7.567, 3.819, 21.528], [5.308, 7.316, 19.294], [6.095, 7.318, 22.913], [2.577, 0.9, 13.194], [6.095, 3.82, 22.92], [8.683, 2.07, 21.812], [6.202, 4.262, 17.253], [0.976, 5.412, 19.382], [2.318, 3.822, 21.529], [2.91, 6.173, 15.948], [9.247, 7.431, 17.609], [10.095, 7.32, 21.323], [7.568, 0.32, 21.525], [3.621, 1.927, 19.574], [3.752, 5.573, 19.687], [7.763, 5.558, 17.787], [0.843, 3.821, 22.918], [7.742, 9.068, 18.104], [3.432, 5.573, 21.813], [1.987, 5.574, 23.337], [10.099, 0.325, 21.328], [8.928, 5.579, 19.567], [4.846, 7.319, 21.329], [7.24, 2.068, 23.339], [5.182, 0.485, 19.329], [9.104, 2.088, 19.717], [0.96, 9.166, 19.495], [10.38, 0.459, 19.264], [6.717, 7.364, 17.804], [6.38, 0.016, 17.642], [3.749, 9.12, 19.568], [6.207, 2.172, 19.306], [0.843, 7.321, 22.91], [8.986, 9.029, 19.712], [2.314, 7.322, 21.518], [4.798, 9.069, 23.285], [8.682, 9.07, 21.805], [5.21, 3.612, 15.552], [1.023, 2.271, 19.055], [7.566, 7.32, 21.518], [1.989, 9.068, 23.335], [10.478, 7.334, 19.265], [10.047, 9.072, 23.28], [4.796, 5.574, 23.29], [2.338, 6.468, 12.411], [1.335, 0.297, 17.601], [10.259, 0.329, 15.995], [2.214, 3.59, 11.649], [6.333, 5.529, 19.489], [0.306, 4.096, 15.539], [6.662, 9.051, 14.952], [3.432, 7.381, 16.415], [3.066, 8.621, 16.128], [9.796, 7.997, 13.796], [7.777, 8.914, 15.748], [10.632, 9.027, 16.042], [4.416, 7.205, 14.166], [8.097, 2.249, 14.098], [8.459, 1.267, 15.601], [10.611, 5.954, 15.545], [9.218, 0.09, 17.671], [3.01, 5.911, 13.886], [6.612, 8.596, 13.663], [3.005, 2.742, 13.266], [4.259, 4.459, 13.753], [5.723, 1.724, 15.902], [4.088, 7.12, 17.64], [9.343, 4.212, 17.306], [3.406, 2.579, 15.129], [1.662, 4.238, 14.23], [9.298, 7.43, 15.55]]}, "run_times": ["melt and quench of 2 cells with the learned potential PET-MAD, 64 runs (170 atoms): 2,084 to 5,626 s each on 4 vCPUs (AMD EPYC, Intel Xeon).", "r²SCAN relaxation, 126 runs (170 atoms): 123 to 1,141 s each on 16 vCPUs (AMD EPYC, Intel Xeon).", "HSE06 single point, 4 runs (170 atoms): 560 to 1,243 s each on 16 vCPUs (Intel Xeon)."]}